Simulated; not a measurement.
{"formula": "Cu3V4S8", "space_group": "Cm", "property": "shifts of the vibrations at Γ with pressure", "method": {"name": "harmonic modes at Γ, from force constants by displacements in r²SCAN, in cells with 2% less and more volume, with the shape and atoms relaxed, in the same magnetic order", "program": "The DFT code, with our own scripts for the modes and their slopes", "known_error": "In our only test on a metal, Sb, the slope was nearly twice the measured one, while in 14 insulators without moments, half of 62 measured slopes, all under 10 cm⁻¹ per GPa, were met within 0.4."}, "notes": ["A Grüneisen parameter is −d ln ν/d ln V, and a slope is that times the frequency over the bulk modulus, both at zero pressure and 0 K.", "A line whose frequency is imaginary or zero is given no shift.", "In our tests, two codes' Grüneisen parameters differed by up to 0.15 for lines above 170 cm⁻¹, and mostly by up to 0.4 for those from 90 to 150, and none under 90 was compared. For a line near 90 cm⁻¹ that pressure softens fast, they were −5.9 and −4.4.", "The cell's angles change too, so the axes' changes needn't add up to the volume's.", "A negative frequency is an imaginary one.", "The k-points can move a metal's low modes far: in our tests a denser mesh raised one by half in one metal, and made a large imaginary one real in another.", "Wavevectors q are in the reciprocal axes of the conventional cell.", "The remaining notes are on the crystal's structure and ground state.", "Without a U, r²SCAN can turn an insulating sulfide or selenide with moments into a metal, as r²SCAN did GaV₄S₈ in our tests, though most such metals had no gap in HSE06 either.", "r²SCAN can give a metal moments that are too large, or that the real one lacks, and can choose the wrong order."], "caution": "Some of these results are doubtful; see the notes after them.", "values": {"highest_mode_slope_cm-1_per_GPa": null, "highest_mode_gruneisen_parameter": null, "least_gruneisen_parameter_of_modes_from_50_cm-1": null, "modes": [{"frequency_cm-1": -131, "symmetry": "A″", "allowed_in": "Raman and infrared", "gruneisen_parameter": null, "slope_cm-1_per_GPa": null, "kinetic_energy_and_motion": "V 77%, S 19%"}, {"frequency_cm-1": 83, "symmetry": "A″", "allowed_in": "Raman and infrared", "gruneisen_parameter": null, "slope_cm-1_per_GPa": null, "kinetic_energy_and_motion": "Cu 84%"}, {"frequency_cm-1": 83, "symmetry": "A′", "allowed_in": "Raman and infrared", "gruneisen_parameter": null, "slope_cm-1_per_GPa": null, "kinetic_energy_and_motion": "Cu 78%"}, {"frequency_cm-1": 89, "symmetry": "A″", "allowed_in": "Raman and infrared", "gruneisen_parameter": null, "slope_cm-1_per_GPa": null, "kinetic_energy_and_motion": "Cu 75%"}, {"frequency_cm-1": 91, "symmetry": "A′", "allowed_in": "Raman and infrared", "gruneisen_parameter": null, "slope_cm-1_per_GPa": null, "kinetic_energy_and_motion": "Cu 82%"}, {"frequency_cm-1": 98, "symmetry": "A′", "allowed_in": "Raman and infrared", "gruneisen_parameter": null, "slope_cm-1_per_GPa": null, "kinetic_energy_and_motion": "Cu 58%, V 26%, S 16%"}, {"frequency_cm-1": 101, "symmetry": "A″", "allowed_in": "Raman and infrared", "gruneisen_parameter": null, "slope_cm-1_per_GPa": null, "kinetic_energy_and_motion": "Cu 68%, V 21%"}, {"frequency_cm-1": 121, "symmetry": "A″", "allowed_in": "Raman and infrared", "gruneisen_parameter": null, "slope_cm-1_per_GPa": null, "kinetic_energy_and_motion": "V 52%, S 26%, Cu 23%"}, {"frequency_cm-1": 130, "symmetry": "A′", "allowed_in": "Raman and infrared", "gruneisen_parameter": null, "slope_cm-1_per_GPa": null, "kinetic_energy_and_motion": "V 64%, S 20%, Cu 15%"}, {"frequency_cm-1": 134, "symmetry": "A′", "allowed_in": "Raman and infrared", "gruneisen_parameter": null, "slope_cm-1_per_GPa": null, "kinetic_energy_and_motion": "Cu 57%, V 25%, S 18%"}, {"frequency_cm-1": 141, "symmetry": "A″", "allowed_in": "Raman and infrared", "gruneisen_parameter": null, "slope_cm-1_per_GPa": null, "kinetic_energy_and_motion": "Cu 41%, V 35%, S 23%"}, {"frequency_cm-1": 161, "symmetry": "A′", "allowed_in": "Raman and infrared", "gruneisen_parameter": null, "slope_cm-1_per_GPa": null, "kinetic_energy_and_motion": "V 68%, S 24%"}, {"frequency_cm-1": 175, "symmetry": "A″", "allowed_in": "Raman and infrared", "gruneisen_parameter": null, "slope_cm-1_per_GPa": null, "kinetic_energy_and_motion": "V 54%, S 28%, Cu 18%"}, {"frequency_cm-1": 176, "symmetry": "A′", "allowed_in": "Raman and infrared", "gruneisen_parameter": null, "slope_cm-1_per_GPa": null, "kinetic_energy_and_motion": "V 41%, S 38%, Cu 20%"}, {"frequency_cm-1": 182, "symmetry": "A″", "allowed_in": "Raman and infrared", "gruneisen_parameter": null, "slope_cm-1_per_GPa": null, "kinetic_energy_and_motion": "V 47%, S 32%, Cu 21%"}, {"frequency_cm-1": 183, "symmetry": "A′", "allowed_in": "Raman and infrared", "gruneisen_parameter": null, "slope_cm-1_per_GPa": null, "kinetic_energy_and_motion": "S 48%, V 39%"}, {"frequency_cm-1": 199, "symmetry": "A′", "allowed_in": "Raman and infrared", "gruneisen_parameter": null, "slope_cm-1_per_GPa": null, "kinetic_energy_and_motion": "V 46%, S 37%, Cu 17%"}, {"frequency_cm-1": 214, "symmetry": "A′", "allowed_in": "Raman and infrared", "gruneisen_parameter": null, "slope_cm-1_per_GPa": null, "kinetic_energy_and_motion": "S 66%, V 19%; stretches Cu–S"}, {"frequency_cm-1": 242, "symmetry": "A″", "allowed_in": "Raman and infrared", "gruneisen_parameter": null, "slope_cm-1_per_GPa": null, "kinetic_energy_and_motion": "S 89%"}, {"frequency_cm-1": 248, "symmetry": "A′", "allowed_in": "Raman and infrared", "gruneisen_parameter": null, "slope_cm-1_per_GPa": null, "kinetic_energy_and_motion": "S 60%, V 20%, Cu 20%; stretches Cu–S and V–S"}, {"frequency_cm-1": 254, "symmetry": "A″", "allowed_in": "Raman and infrared", "gruneisen_parameter": null, "slope_cm-1_per_GPa": null, "kinetic_energy_and_motion": "S 74%, V 19%; stretches V–S and Cu–S"}, {"frequency_cm-1": 255, "symmetry": "A′", "allowed_in": "Raman and infrared", "gruneisen_parameter": null, "slope_cm-1_per_GPa": null, "kinetic_energy_and_motion": "S 59%, V 23%, Cu 18%; stretches Cu–S and V–S"}, {"frequency_cm-1": 258, "symmetry": "A′", "allowed_in": "Raman and infrared", "gruneisen_parameter": null, "slope_cm-1_per_GPa": null, "kinetic_energy_and_motion": "S 90%"}, {"frequency_cm-1": 259, "symmetry": "A″", "allowed_in": "Raman and infrared", "gruneisen_parameter": null, "slope_cm-1_per_GPa": null, "kinetic_energy_and_motion": "S 83%; stretches V–S"}, {"frequency_cm-1": 264, "symmetry": "A′", "allowed_in": "Raman and infrared", "gruneisen_parameter": null, "slope_cm-1_per_GPa": null, "kinetic_energy_and_motion": "S 72%, V 27%; stretches V–S"}, {"frequency_cm-1": 266, "symmetry": "A″", "allowed_in": "Raman and infrared", "gruneisen_parameter": null, "slope_cm-1_per_GPa": null, "kinetic_energy_and_motion": "S 83%; stretches V–S"}, {"frequency_cm-1": 270, "symmetry": "A″", "allowed_in": "Raman and infrared", "gruneisen_parameter": null, "slope_cm-1_per_GPa": null, "kinetic_energy_and_motion": "S 80%, V 17%; stretches V–S"}, {"frequency_cm-1": 286, "symmetry": "A″", "allowed_in": "Raman and infrared", "gruneisen_parameter": null, "slope_cm-1_per_GPa": null, "kinetic_energy_and_motion": "S 75%, V 23%; stretches V–S"}, {"frequency_cm-1": 288, "symmetry": "A′", "allowed_in": "Raman and infrared", "gruneisen_parameter": null, "slope_cm-1_per_GPa": null, "kinetic_energy_and_motion": "S 75%, V 23%; stretches V–S"}, {"frequency_cm-1": 291, "symmetry": "A″", "allowed_in": "Raman and infrared", "gruneisen_parameter": null, "slope_cm-1_per_GPa": null, "kinetic_energy_and_motion": "S 62%, V 36%; stretches V–S"}, {"frequency_cm-1": 297, "symmetry": "A′", "allowed_in": "Raman and infrared", "gruneisen_parameter": null, "slope_cm-1_per_GPa": null, "kinetic_energy_and_motion": "S 66%, V 33%; stretches V–S"}, {"frequency_cm-1": 299, "symmetry": "A′", "allowed_in": "Raman and infrared", "gruneisen_parameter": null, "slope_cm-1_per_GPa": null, "kinetic_energy_and_motion": "S 76%, V 19%; stretches V–S"}, {"frequency_cm-1": 302, "symmetry": "A′", "allowed_in": "Raman and infrared", "gruneisen_parameter": null, "slope_cm-1_per_GPa": null, "kinetic_energy_and_motion": "S 76%, V 19%; stretches V–S"}, {"frequency_cm-1": 307, "symmetry": "A″", "allowed_in": "Raman and infrared", "gruneisen_parameter": null, "slope_cm-1_per_GPa": null, "kinetic_energy_and_motion": "S 85%; stretches V–S"}, {"frequency_cm-1": 313, "symmetry": "A′", "allowed_in": "Raman and infrared", "gruneisen_parameter": null, "slope_cm-1_per_GPa": null, "kinetic_energy_and_motion": "S 64%, V 34%; stretches V–S"}, {"frequency_cm-1": 335, "symmetry": "A′", "allowed_in": "Raman and infrared", "gruneisen_parameter": null, "slope_cm-1_per_GPa": null, "kinetic_energy_and_motion": "S 89%; stretches V–S and Cu–S"}, {"frequency_cm-1": 341, "symmetry": "A′", "allowed_in": "Raman and infrared", "gruneisen_parameter": null, "slope_cm-1_per_GPa": null, "kinetic_energy_and_motion": "S 88%; stretches V–S and Cu–S"}, {"frequency_cm-1": 345, "symmetry": "A″", "allowed_in": "Raman and infrared", "gruneisen_parameter": null, "slope_cm-1_per_GPa": null, "kinetic_energy_and_motion": "S 86%; stretches Cu–S and V–S"}, {"frequency_cm-1": 374, "symmetry": "A″", "allowed_in": "Raman and infrared", "gruneisen_parameter": null, "slope_cm-1_per_GPa": null, "kinetic_energy_and_motion": "S 83%; stretches V–S and Cu–S"}, {"frequency_cm-1": 380, "symmetry": "A′", "allowed_in": "Raman and infrared", "gruneisen_parameter": null, "slope_cm-1_per_GPa": null, "kinetic_energy_and_motion": "S 77%, V 16%; stretches V–S and Cu–S"}, {"frequency_cm-1": 382, "symmetry": "A′", "allowed_in": "Raman and infrared", "gruneisen_parameter": null, "slope_cm-1_per_GPa": null, "kinetic_energy_and_motion": "S 74%, V 17%; stretches V–S and Cu–S"}, {"frequency_cm-1": 397, "symmetry": "A′", "allowed_in": "Raman and infrared", "gruneisen_parameter": null, "slope_cm-1_per_GPa": null, "kinetic_energy_and_motion": "S 64%, V 36%; stretches V–S"}], "bulk_modulus_GPa": 85, "percent_change_of_axes_for_1_percent_of_volume": {"a": 0.36, "b": 0.41, "c": 0.28}}, "structure": {"cell": {"a": 12.193, "b": 6.906, "c": 7.264, "beta": 123.8}, "sites": [["Cu", "2a", 0, 0, 0], ["Cu", "4b", 0.2412, 0.2444, 0.0008], ["V", "2a", 0.3554, 0, 0.5824], ["V", "2a", 0.8371, 0, 0.5677], ["V", "4b", 0.1092, 0.2765, 0.561], ["S", "2a", 0.0912, 0, 0.7892], ["S", "2a", 0.1183, 0, 0.3636], ["S", "2a", 0.6056, 0, 0.3193], ["S", "2a", 0.5984, 0, 0.8072], ["S", "4b", 0.3479, 0.2494, 0.8139], ["S", "4b", 0.3691, 0.2474, 0.365]], "relaxed_in": "r²SCAN", "starting_structure": "a measured one from the Crystallography Open Database"}, "ground_state": {"method": "r²SCAN", "program": "dft", "energy_above_hull_meV_per_atom": 73, "magnetic_order": "ferromagnetic", "kind_of_order_is_decided_in_this_method": false}, "notes_on_the_results": {"notes": ["If it's really a metal, free electrons largely hide the infrared lines.", "An imaginary frequency means that in r²SCAN the crystal would distort along that vibration. Moving the atoms along the vibration at 131i cm⁻¹ would lower the space group to P1.", "No shift counts as a value, since the structure is unstable as calculated.", "Its harmonic spectrum, by frozen waves, has a mode of 133i cm⁻¹ at q = (0, 0, 1/2), so the crystal may distort at 0 K, and all of this is for the undistorted structure. r²SCAN can invent an imaginary mode in a magnetic metal: in our test it gave a stable ferromagnet (hcp Co) a large one, in two programs.", "The remaining notes are on the crystal's structure and ground state.", "Its volume ends 6% larger than in the measured structure from which it began, which is beyond the usual error.", "The magnetic order is undecided, since the lowest states are too close to rank with confidence."]}, "run_times": {"this_property": ["r²SCAN relaxation in a fixed cell, 7 runs (15 atoms, 7×7×7 k-mesh, spin-polarised): from 95 s (2 steps) to 4.3 min (5 steps) on 16 vCPUs (AMD EPYC), summing to 20 min.", "r²SCAN finite-difference Γ-point phonons with their ground state, 3 runs (15 atoms, 7×7×7 k-mesh, spin-polarised): 85 min to 2.1 h each on 16 vCPUs (Intel Xeon), summing to 5.2 h.", "Together these used 88 vCPU-hours."]}}